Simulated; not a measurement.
{"formula": "SnNbS2", "space_group": "P6_3/mmc", "property": "Bader charges", "method": {"name": "r²SCAN, with Bader's analysis of the density", "program": "our DFT code", "known_error": "In our tests on over 100 crystals, our DFT code's and VASP's mean charges of an element differed by 0.01 e in the median, and by about 0.3 e at most, in perchlorates, where our DFT code's match a calculation with all the electrons."}, "notes": ["A Bader charge is not an oxidation state: in a salt it's usually smaller, and in an alloy it also counts how the atoms share the space.", "Our own script averages the atoms' charges, and gives any maximum of the density on a bond between two like atoms of a non-metal or metalloid to those atoms.", "Electrons between the atoms, as in an electride, count as an atom's unless the density has a maximum there.", "The values leave out spin–orbit coupling."], "values": {"mean_charges_e": {"Sn": 0.43, "Nb": 1.57, "S": -1.0}, "mean_basin_volumes_Å3": {"Sn": 27.5, "Nb": 13.1, "S": 22.0}}, "structure": {"cell": {"a": 3.346, "c": 17.472}, "sites": [["Sn", "2a", 0, 0, 0], ["Nb", "2c", "1/3", "2/3", 0.25], ["S", "4e", 0, 0, 0.1612]], "relaxed_in": "r²SCAN", "starting_structure": "a measured one from the Crystallography Open Database"}, "ground_state": {"method": "r²SCAN", "program": "our DFT code", "energy_above_hull_meV_per_atom": 0, "magnetic_order": "none"}, "run_times": {"this_property": ["Our DFT code, r²SCAN single point with Bader charges (8 atoms, 675 k-points): 6 s on 4 vCPUs (AMD EPYC)."]}}